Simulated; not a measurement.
{"formula": "Sr6Sn2NS", "space_group": "Fm-3m", "property": "Mössbauer parameters", "of": {"nucleus": "119Sn"}, "method": {"name": "r²SCAN+rVV10", "program": "dft", "known_error": "In our tests its isomer shifts missed 27 measured ones by 0.12 mm/s on average, and its splittings were typically a quarter off, and too large for tin(II)."}, "notes": ["The parameters are for atoms at rest. Velocities are for the γ ray of 23.87 keV.", "The isomer shift is against CaSnO₃ or SnO₂, from the density at the nucleus by a straight line that is fitted to the measured shifts of 27 sites. How well it ranks similar crystals hasn't been tested.", "The values leave out spin–orbit coupling."], "values": {"sites": {"Sn": {"isomer_shift_mm_per_s": 1.9, "quadrupole_splitting_mm_per_s": 0}}}, "structure": {"cell": {"a": 10.804}, "sites": [["Sr", "24e", 0.2359, 0, 0], ["Sn", "8c", 0.25, 0.25, 0.25], ["N", "4a", 0, 0, 0], ["S", "4b", 0.5, 0.5, 0.5]], "relaxed_in": "r²SCAN+rVV10", "starting_structure": "a calculated one from the Alexandria database"}, "ground_state": {"method": "r²SCAN+rVV10", "program": "dft", "energy_above_hull_meV_per_atom": 45, "magnetic_order": "none"}, "notes_on_the_results": {"notes": ["By Löwdin's projections, Sn's valence shell holds 1.39 s and 3.17 p electrons. These counts move charge from anions to cations, so they compare only between sites with like neighbours, and to about 0.03 electron. In a few test crystals an s electron was worth about +3.6 mm/s of shift, and a p electron −0.4."]}, "run_times": {"this_property": ["r²SCAN+rVV10 single point with electric field gradients, 2 runs (10 atoms): 8 s (9×9×9 k-mesh) and 10 s (11×11×11 k-mesh) on 16 vCPUs (AMD EPYC).", "r²SCAN+rVV10 single point (10 atoms, 7×7×7 k-mesh): 19 s on 4 vCPUs (AMD EPYC).", "Together these used 6.1 vCPU-minutes."]}}